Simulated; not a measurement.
{"formula": "CeRu4Sb12", "space_group": "Im-3", "property": "the elastic constants, and the bulk, shear and Young's moduli", "method": {"name": "small strains, starting from the crystal as relaxed in r²SCAN+rVV10", "program": "our DFT code", "run_in": "r²SCAN+rVV10", "as_run": ["Our DFT code strained the relaxed crystal, in r²SCAN+rVV10."], "in_general": "The cell is strained slightly along each independent direction, its atoms are relaxed, and the elastic constants are read from the stresses, in the ground state's own method and magnetic order. The moduli are Hill's means for a dense polycrystal at 0 K. They say how a perfect crystal gives at first, and nothing of when it yields or breaks. Our DFT code, VASP or ABINIT gives the forces and stresses, and our own scripts fit the constants to them. Outside our DFT code they also relax the atoms, and they correct VASP's stress for its cutoff."}, "notes": ["Our DFT code strained the relaxed crystal, in r²SCAN+rVV10."], "values": {"bulk_modulus_in_GPa": 108, "shear_modulus_in_GPa": 61, "Young's_modulus_in_GPa": 153}, "structure": {"cell": {"a": 9.291}, "sites": [["Ce", "2a", 0, 0, 0], ["Ru", "8c", 0.25, 0.25, 0.25], ["Sb", "24g", 0, 0.1578, 0.3411]], "relaxed_in": "r²SCAN+rVV10", "starting_structure": "a calculated one from the Materials Project"}, "notes_on_the_results": {"notes": ["Elastic constants in GPa (atoms relaxed under strains of about 2%): C₁₁ = 218, C₁₂ = 52.4, C₄₄ = 49.2.", "A polycrystal, by Hill's mean: bulk modulus 108 GPa, shear modulus 60.7 GPa, Young's modulus 153 GPa, Poisson's ratio 0.26."]}, "run_times": {"this_calculation": ["Our DFT code, r²SCAN+rVV10 relaxation in a fixed cell for the elastic constants, 2 runs (34 atoms, 7×7×7 k-mesh, spin-polarised, 5 steps): 18 to 48 min each on 32 vCPUs.", "Our DFT code, r²SCAN+rVV10 relaxation in a fixed cell for the elastic constants (34 atoms, 7×7×7 k-mesh, spin-polarised, 3 steps): 7.6 min on 16 vCPUs (Intel Xeon).", "Together these used 37 vCPU-hours."]}}